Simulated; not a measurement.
{"formula": "NbNi2Ru", "space_group": "P4/mmm", "property": "relaxed structure and formation energy", "method": {"name": "r²SCAN", "program": "dft", "known_error": "On magnetic metals in our tests, it missed measured formation enthalpies by 0.08 eV per atom and volumes by 2% on average. Its competing phases and elements may have used any of our builds. Put on one zero, their energies agreed within 0.13 meV per atom in nine of ten, but about one magnetic run in fifty ended in another state."}, "notes": ["A learned potential took the relaxation's first steps, and DFT finished it. No distortion of lower symmetry was looked for, except any that an order of spins or orbitals brings, so the crystal may be unstable against one.", "The hull is built from a list of measured and predicted phases of these elements, in the same method. Most of those were relaxed by a learned potential and then loosely by DFT, which in a few left the potential's cell as it was.", "In our tests the cohesive energies of 22 transition metals missed by 0.4 eV per atom on average, and a compound carries its elements' errors in proportion.", "The states at the Fermi level are averaged over about 0.1 eV.", "The formation energy is relative to bcc Nb, ferromagnetic fcc Ni and hcp Ru.", "Our list of phases has no other structure of this formula, so none was compared."], "caution": "Some of these results are doubtful; see the notes after them.", "values": {"formation_energy_eV_per_atom": -0.257, "energy_above_hull_meV_per_atom": 0, "cohesive_energy_eV_per_atom": 5.77, "band_gap_eV": 0.0, "states_at_fermi_level_per_eV_per_atom": 0.65, "unenhanced_sommerfeld_coefficient_mJ_per_K2_per_mol_of_atoms": 1.52, "density_g_per_cm3": 10.02, "volume_Å3_per_atom": 12.9, "magnetic_order": "ferromagnetic", "kind_of_order_is_decided_in_this_method": true, "net_moment_μB_per_formula_unit": 0.57, "dimensions_of_bonding": 3, "is_polar": false, "nearest_neighbours_Å": {"Nb–Ru": 2.59, "Ni–Ni": 2.59}, "neighbours": {"Nb": "4 Ru at 2.59 Å and 8 Ni at 2.65 Å [cuboctahedron]", "Ni": "4 Ni at 2.59 Å, 4 Nb at 2.65 Å and 4 Ru at 2.65 Å [cuboctahedron]", "Ru": "4 Nb at 2.59 Å and 8 Ni at 2.65 Å [cuboctahedron]"}, "shortest_distances_of_other_pairs_Å": {"Nb–Nb": 3.67, "Ru–Ru": 3.67}, "lowest_mixture_of_other_formulas": [{"formula": "NbNi3", "space_group": "Pmmn", "share_of_atoms": 0.667, "formation_energy_eV_per_atom": -0.281, "structure_is_from": "the Materials Project"}, {"formula": "Nb3Ru5", "space_group": "Pbam", "share_of_atoms": 0.222, "formation_energy_eV_per_atom": -0.292, "structure_is_from": "our own calculations"}, {"formula": "Ru", "share_of_atoms": 0.111}], "energy_above_that_mixture_meV_per_atom": -4}, "structure": {"cell": {"a": 3.666, "c": 3.841}, "sites": [["Nb", "1a", 0, 0, 0], ["Ni", "2e", 0, 0.5, 0.5], ["Ru", "1c", 0.5, 0.5, 0]], "relaxed_in": "r²SCAN", "before_relaxation": {"source": "a calculated one from the Alexandria database", "space_group": "P4/mmm", "cell": {"a": 3.726, "c": 3.842}, "sites": [["Nb", "1a", 0, 0, 0], ["Ni", "2e", 0, 0.5, 0.5], ["Ru", "1c", 0.5, 0.5, 0]]}}, "notes_on_the_results": {"notes": ["DFT often gives a metal weak moments that the real one lacks, so this one's may not be real."]}, "run_times": {"relaxation_and_ground_state": ["The learned potential PET-OMat, first guess at the structure, which DFT may not use (4 atoms): 8 s on 4 vCPUs (AMD EPYC).", "r²SCAN single point, 9 runs: from 6 s (4 atoms, 588 k-points, light settings) to 46 s (8 atoms, 300 k-points, spin-polarised, light settings) on 4 vCPUs (AMD EPYC), summing to 2.7 min.", "r²SCAN relaxation, 2 runs (4 atoms, 686 k-points, 6 steps): 12 s and 27 s (spin-polarised) on 4 vCPUs (AMD EPYC).", "r²SCAN relaxation, 2 runs (4 atoms, 3,888 k-points): 11 s (4 steps) and 22 s (spin-polarised, 5 steps) on 16 vCPUs (AMD EPYC).", "r²SCAN single point with band energies (4 atoms, 3,888 k-points, bands at 356 k-points, spin-polarised): 13 s on 16 vCPUs (AMD EPYC).", "Together these used 26 vCPU-minutes."]}}